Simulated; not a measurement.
{"material": "amorphous Sc₀.₆Y₀.₄O₁.₅ on monolayer MoS₂", "family": "amorphous insulators on monolayer channels", "design": {"channel": "MoS2", "host": "Sc", "guest": "Y", "share": 0.4, "nitrogen": 0}, "what": "band alignment of amorphous Sc₀.₆Y₀.₄O₁.₅ and monolayer MoS₂, as the mean of 16 stacks", "method": "A stack is periodic, with one perfect trigonal prismatic sheet of 12 formula units between the two faces of a film of the insulator. The film was melted and quenched alone by the learned potential PET-MAD, with every mass set to 25 u, and four hydrogens on each face, which extra anions balance (two H₂O in an oxide). Restraints kept it within 21 Å, the anions apart, and each hydrogen on an anion near its face. That potential, with D3's dispersion, laid the sheet on the film and set the stack's height. Then r²SCAN+rVV10 relaxed its atoms for up to about eight steps at Γ, and r²SCAN at one other k-point lined up the sheet and the film's middle by the potentials at their atoms. The insulator's edges are medians over 6 cells of the glass alone, which PET-MAD quenched and r²SCAN relaxed. They are from PBE0 with 1/ε∞ of exact exchange, in one snapshot of PET-MAD's zero-point and 300 K vibrations. The sheet is cut from the 2H crystal, as r²SCAN+rVV10 relaxes that. Its edges are the free sheet's in HSE06, each moved as spin–orbit coupling moves r²SCAN's. The code is our DFT code, but for the crystal, the spin–orbit shifts and the glass's ε∞, which are VASP's. The optical permittivity is from r²SCAN in VASP.", "check_against_measurements": {"summary": "This method failed its check, against 20 barriers for holes by photoemission on MoS₂ and WS₂ of one or more layers. A change of insulator was 1.31 eV off (root mean square), where 0.5 was allowed and predicting no change gives 1.28. The values were 1.0 eV off, and the worst, one each of TiO₂ and ZnO, 2.5 eV. Three changes of channel on silica were 0.95 eV off, against 0.57. Six conduction edges by internal photoemission were from 0.4 eV too low to 1.4 eV too high. These figures are from before hydrogen was tethered to the anions in the melt. The channel's gap, which the barrier for electrons subtracts, is unchecked, as are the density, the permittivity and the bonds.", "properties": {}}, "caveats": ["The barriers rest on the dipoles of the film's faces, which the potential and the assumed amount of hydrogen set, and the standard errors leave that out. The potential feels no long-range field, and nothing keeps a film unpolarised. So a stack's barriers are for the film's middle, between faces whose own can differ by 2 eV. An insulator that is grown on a sheet may meet it quite differently, and its screening of the sheet's gap isn't included.", "A stack has a gap if r²SCAN gives it over 0.3 eV at its one k-point. The others are averaged in, and the mean is unsound if they are the majority.", "By our own rule, a cell is partly crystallised if its cations' strongest Bragg peak is over half a perfect crystal's. Glassy ones have 0.15 to 0.4 of it, and some lie between.", "The hybrid's gaps of these glasses can miss those of real films by about 2 eV either way. Silica's is 9.9 eV against a measured 8.9 (Afanas'ev and Stesmans, 2000).", "The quick quench leaves defects in some films, such as molecules of water, or silicon with under four anions."], "percent_of_stacks_with_a_gap": 100.0, "channel_gap_ev": 2.088, "values": {"electron_barrier_ev": 3.191, "hole_barrier_ev": 0.532, "insulator_gap_ev": 5.811, "density_g_cm3": 4.289, "optical_permittivity": 4.027}, "standard_errors_of_sampling": {"electron_barrier_ev": 0.101, "hole_barrier_ev": 0.081, "insulator_gap_ev": 0.061, "density_g_cm3": 0.03, "optical_permittivity": 0.026}, "standard_deviation_between_stacks_ev": 0.298, "with_the_glass_edges_from": {"r2scan": {"electron_barrier_ev": 2.58, "hole_barrier_ev": -0.434}, "hse06": {"electron_barrier_ev": 2.979, "hole_barrier_ev": 0.265}, "dielectric_dependent_pbe0_at_rest": {"electron_barrier_ev": 3.334, "hole_barrier_ev": 0.633}}, "partly_crystallised_but_counted_with_the_rest": {"stacks": "0 of 16", "cells_of_the_glass": "1 of 6"}, "estimate_for_four_sheets": {"how": "No such stack was calculated. Four free sheets' edges are placed by the potentials at their outermost sheet's atoms, in the monolayer's line-up. They are from a 6×6 k-mesh, which can widen the gap by about 0.1 eV.", "electron_barrier_ev": 3.199, "hole_barrier_ev": 1.072, "channel_gap_ev": 1.541}, "definitions": "The barrier for holes is the channel's valence edge less the insulator's, and that for electrons is the insulator's conduction edge less the channel's. By our own rule, the glass's valence edge passes over one filled level for every 20 anions, which in oxides usually puts it 0.2 to 0.7 eV under the highest, and with nitrogen can put it further. Its conduction edge passes over up to as many empty levels that are spread over fewer than ten atoms.", "run_times": ["r²SCAN and HSE06 on the channel in our DFT code, 2 runs (3 to 12 atoms): 8 to 30 s each on 16 vCPUs (AMD EPYC, Intel Xeon).", "melt, quench and vibrations of the glass with PET-MAD, 6 runs (100 atoms): 2,386 to 2,491 s each on 4 vCPUs (AMD EPYC).", "r²SCAN relaxation of the glass in our DFT code, 6 runs (100 atoms): 140 to 402 s each on 16 vCPUs (AMD EPYC, Intel Xeon).", "levels of the glass in our DFT code, once with HSE06 and twice with dielectric-dependent PBE0, 6 runs (100 atoms): 221 to 456 s each on 16 vCPUs (AMD EPYC, Intel Xeon).", "melt and quench of the film with PET-MAD, 16 runs (127 atoms): 1,159 to 7,554 s each on 4 vCPUs (AMD EPYC, Intel Xeon).", "relaxation of the sheet on the film with PET-MAD and D3, 16 runs (163 atoms): 347 to 991 s each on 4 vCPUs (AMD EPYC, Intel Xeon).", "r²SCAN+rVV10 relaxation of the stack in our DFT code, 16 runs (163 atoms): 68 to 150 s each on 16 vCPUs (AMD EPYC, Intel Xeon)."]}